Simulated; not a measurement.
{"formula": "MnGe", "space_group": "P6/mmm", "property": "orbital make-up of the electronic states", "method": {"name": "r²SCAN, with Löwdin's projections of the states", "program": "our DFT code", "known_error": "In our tests on 61 crystals, our DFT code and VASP agreed within 0.05 eV on a centre and 1 point on a share nine times in ten, but another choice of orbitals often changes a share by 10 to 60% of itself, and typically moves a centre by 0.1 eV, or by 0.3 for an early metal's d and 0.7 for a metal's p."}, "notes": ["Our DFT code projects the states on free atoms' orbitals, made orthogonal by Löwdin's method, and our own script averages over energy, so counts and shares are approximate.", "A shell's centre is the mean energy of the middle 80% of its filled states, over all its element's atoms, and its marks are the means around their 10% and 90% points. Its count includes its share of the bonds, so a formally empty shell has one too.", "Energies are from the Fermi level, and states are counted down to −12 eV, or −17 for Ge 4s and Ge 4p. A shell may have gaps between its marks, so its centre is a mean and needn't be a level. Weight in a distant band can pull a mark far out, and the centre too.", "Densities of states are of both spins, and are converged to about 5%, except beside narrow peaks and in dips. Those at the Fermi level are averaged over about 0.1 eV, so beside a steep edge they take in its tail.", "The rest of the states lies in shells that aren't named, such as most elements' outer s, or in no orbital, as between the atoms. Most metals' empty p shells aren't projected on, so their neighbours' counts and shares take in part of that weight.", "The remaining notes are on the crystal's structure and ground state.", "r²SCAN can give a metal moments that are too large, or that the real one lacks, and can choose the wrong order."], "caution": "The crystal's structure or ground state is in some doubt; see the notes after the results.", "values": {"filled_shells": {"Mn 3d": {"electrons_per_atom": 5.9, "centre_eV": -2.26, "lower_mark_eV": -4.5, "upper_mark_eV": -0.8}, "Ge 4s": {"electrons_per_atom": 1.5, "centre_eV": -9.05, "lower_mark_eV": -11.1, "upper_mark_eV": -5.0}, "Ge 4p": {"electrons_per_atom": 2.9, "centre_eV": -3.52, "lower_mark_eV": -7.0, "upper_mark_eV": -1.2}}, "states_at_the_fermi_level_per_eV_per_atom": 0.3, "mean_states_per_eV_per_atom_in_ranges_from_the_fermi_level": {"−1.5 to 0 eV": 0.84, "−0.3 to 0 eV": 0.33, "0 to 0.3 eV": 0.33, "0 to 1.5 eV": 0.55}, "shares_at_the_fermi_level_percent": {"Mn 3d": 71, "Ge 4p": 22, "Ge 4s": 2, "the rest": 5}, "states_at_the_fermi_level_per_eV_per_atom_of_its_element": {"Mn 3d": 0.43, "Ge 4s": 0.01, "Ge 4p": 0.14}}, "structure": {"cell": {"a": 5.074, "c": 4.094}, "sites": [["Mn", "3f", 0.5, 0, 0], ["Ge", "1a", 0, 0, 0], ["Ge", "2d", "1/3", "2/3", 0.5]], "relaxed_in": "r²SCAN", "starting_structure": "a calculated one from the Open Quantum Materials Database"}, "ground_state": {"method": "r²SCAN", "program": "our DFT code", "energy_above_hull_meV_per_atom": 56, "magnetic_order": "ferromagnetic"}, "notes_on_the_results": {"notes": ["Within 1.5 eV of the Fermi level the density of states, per eV and atom and averaged over about 0.1 eV, is highest (1.53) at −1.40 eV. It stays above half of that from −2.03 to −0.83 eV. Within 1.5 eV of the Fermi level it is lowest (0.30) at +0.05 eV.", "The remaining notes are on the crystal's structure and ground state.", "Another structure of this formula, one built by analogy with a form of NiGe, in space group P6_3/mmc, lies 26 meV per atom below the crystal."]}, "run_times": {"this_property": ["Our DFT code, r²SCAN single point with density of states (6 atoms, 576 k-points, 3,600-point k-mesh for the density of states, spin-polarised): 17 s on 16 vCPUs (AMD EPYC)."]}}